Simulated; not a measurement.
{"series": "Loss of OiPr from Te(OiPr)Z as a radical, in the gas", "what_changes": "the ligand Z, which stays", "about": "These values are gathered from the members' own records, and the series may have further members that aren't given here. A pair of members is compared in the methods that have both. The methods disagree on it if two put it in opposite orders, each by more than any stated margin, and it's otherwise too close to tell if one is within that margin. Signs are counted likewise. A percentage is null where the mean size is within the margin. Agreement between methods doesn't show that they're right.", "quantities": [{"quantity": "the reaction's enthalpy at 298 K, in kJ/mol", "methods_and_checks": ["Single points, in Gaussian bases, on PBE0-D3(BJ) structures, with shared vibrational and spin–orbit terms. CCSD(T) is in a triple-zeta basis, with MP2's correction to quadruple zeta. A member may never have been made. The check that follows covers only the members that are marked as within it. On 36 measured main-group bond enthalpies (nearly all to H, halogens or alkyls, and none of them to Ga or In), ωB97M-V is off by a mean of 10 kJ/mol (3.1%), and passes the marks that were set beforehand."], "members": [{"member": "TeMe(OiPr) (Z = Me)", "note": "TeMe has a degenerate ground state, whose spin–orbit lowering (about 22 kJ/mol to first order) is treated only roughly, and may be missed in part or wholly. Every method shares that error.", "ωB97M-V": 211.6, "PBE0-D3(BJ)": 204.8, "r²SCAN-D4": 199.9, "ωB97M(2)": 225.2, "CCSD(T)": 223.5}, {"member": "TeCl(OiPr) (Z = Cl)", "note": "TeCl has a degenerate ground state, whose spin–orbit lowering (about 22 kJ/mol to first order) is treated only roughly, and may be missed in part or wholly. Every method shares that error.", "ωB97M-V": 220.7, "PBE0-D3(BJ)": 215.1, "r²SCAN-D4": 212.4, "ωB97M(2)": 235.9, "CCSD(T)": 233.5}, {"member": "Te(OiPr)2 (Z = OiPr, isopropoxo)", "ωB97M-V": 239.7, "PBE0-D3(BJ)": 230.4, "r²SCAN-D4": 226.0, "ωB97M(2)": 252.2, "CCSD(T)": 251.5}], "agreement": {"margin": 4.0, "all methods": {"on_each_member's_sign": {"agree": 3, "disagree": 0}, "on_each_pair's_order": {"agree": 3, "disagree": 0}}, "PBE0-D3(BJ) against ωB97M-V": {"on_each_member's_sign": {"agree": 3, "disagree": 0}, "on_each_pair's_order": {"agree": 3, "disagree": 0}, "mean_difference": -7.23, "mean_absolute_difference_as_percent_of_the_mean_size": 3.2, "mean_absolute_difference_in_changes_between_members_as_percent_of_their_mean_size": 13.2}, "r²SCAN-D4 against ωB97M-V": {"on_each_member's_sign": {"agree": 3, "disagree": 0}, "on_each_pair's_order": {"agree": 3, "disagree": 0}, "mean_difference": -11.2, "mean_absolute_difference_as_percent_of_the_mean_size": 5.0, "mean_absolute_difference_in_changes_between_members_as_percent_of_their_mean_size": 19.2}, "ωB97M(2) against ωB97M-V": {"on_each_member's_sign": {"agree": 3, "disagree": 0}, "on_each_pair's_order": {"agree": 3, "disagree": 0}, "mean_difference": 13.8, "mean_absolute_difference_as_percent_of_the_mean_size": 6.1, "mean_absolute_difference_in_changes_between_members_as_percent_of_their_mean_size": 9.6}, "CCSD(T) against ωB97M-V": {"on_each_member's_sign": {"agree": 3, "disagree": 0}, "on_each_pair's_order": {"agree": 3, "disagree": 0}, "mean_difference": 12.2, "mean_absolute_difference_as_percent_of_the_mean_size": 5.4, "mean_absolute_difference_in_changes_between_members_as_percent_of_their_mean_size": 3.6}}}, {"quantity": "the length of the bond that breaks, in Å", "methods_and_checks": ["Relaxed in PBE0-D3(BJ), in the DFT code. On 33 measured gas-phase bond lengths, PBE0-D3(BJ) is off by a mean of 0.009 Å (0.5%), and passes the marks that were set beforehand."], "members": [{"member": "TeMe(OiPr) (Z = Me)", "PBE0-D3(BJ)": 1.959}, {"member": "TeCl(OiPr) (Z = Cl)", "PBE0-D3(BJ)": 1.93}, {"member": "Te(OiPr)2 (Z = OiPr, isopropoxo)", "PBE0-D3(BJ)": 1.943}]}]}